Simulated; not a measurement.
{"material": "Gd on BP(110)", "family": "semiconductors under one contact", "design": {"semiconductor": "BP", "face": "(110)", "contact": "Gd"}, "name": "Gd on BP(110)", "semiconductor": "BP", "semiconductor_face": "(110)", "contact": "Gd", "contact_structure": "hcp", "contact_space_group": "P6_3/mmc", "spin": "none, so any magnetic order is left out", "terminating_element": null, "segregated_element": null, "method": "Periodic cells of alternating semiconductor and contact, each with two interfaces and its own orientation of the contact, which takes the strain. The learned potential PET-MAD chose each cell's endings and arrangement. Our DFT code then relaxed all but the semiconductor's middle in r²SCAN (PAW, 480 eV). A barrier joins r²SCAN's Fermi level to the bulk's HSE06 band edges through the electrostatic potential in that middle, with spin–orbit coupling in the valence edge. It and the interface energy are means of the cell's two interfaces. The interface energy is against the bulk semiconductor and the strained contact, whose strain energy is the learned potential's, at the chemical potentials given, which are in the middle of any range that is left free, and against the pure element for any added atoms. That with no reservoir has each cell at the potentials that favour it least, of those that the two crystals allow. A relaxation has settled once its forces are under 0.12 eV/Å and the next step promises under 0.03 eV, or once they are under 0.35 eV/Å and two steps have gained under 0.03 eV.", "check_against_measurements": {"summary": "The calculated electron barriers were compared with 84 published values, for cleanly laid metals and a few silicides on 16 semiconductors, and their difference between two semiconductors under one contact was 0.42 eV off (root mean square), or 0.38 eV without two partly finished cases. Diamond, SiC, GaN and ZnO were then set aside, as their barriers had been 0.6 to 1.2 eV off in separate checks of changing the contact, and on the other eleven it was 0.30 eV off, against 0.58 eV for predicting none, with barriers that were 0.16 eV too low on average, and nearly 0.4 eV on ZnS, ZnTe and CdTe. The difference between two contacts on one III–V crystal was worse than predicting none, and so was that between two nitrides or other such compounds on Si or Ge. On Ge, counting a later comparison, six of the seven contacts that were calculated under 0.35 eV measure 0.49 to 0.60. The ordered alloys, InAs, GaSb, AlSb, AlP, BP, BAs, BeTe, CdSe, the polar faces of CdS, compound contacts on any of these but Si and Ge, hole barriers, interface energies and the effect of changing the face are unchecked.", "properties": {"electron barrier": {"bar": "missed, with an error in a change of 0.42 eV, against a bar of 0.40 and 1.50 for predicting no change, once two partly finished cases are counted", "least_change_taken_as_resolved": "0.45 eV"}}, "failed": {"a barrier's change between two contacts on one III–V crystal": "an error in a change of 0.22 eV, against a bar of 0.40 and 0.17 for predicting no change", "a barrier's change between two nitrides or other such compounds on Si or Ge": "an error in a change of 0.36 eV, against a bar of 0.40 and 0.26 for predicting no change"}}, "known_limit": "Where our DFT code holds a lanthanide's 4f shell in the core, it uses pslibrary's PAW files with an added f projector. That projector was set by agreement with VASP, so a repeat in VASP isn't wholly independent.", "notes": ["the 4f electrons of Gd are held in the core, as for a trivalent atom", "every interface is clean and at 0 K; the search lets the outer 3 to 4 Å of each crystal mix, which for a reactive metal can take up most or all of the contact, as that may be only 11 Å thick", "the search is short and can miss the lowest arrangement, and the barriers have no image lowering or band bending", "the k-mesh is shifted to leave out the zone's centre, so states at a band's very edge aren't sampled; a negative barrier means that the Fermi level lies in the band, and its size is rough", "VASP supplied the band edges' small steps from the k-mesh to the true extrema, and the spin–orbit shift", "the learned potential was given Y in place of Gd"], "caution": "Some of these results are doubtful; see the notes after them.", "electron_barrier_eV": 1.46, "hole_barrier_eV": 0.49, "hse06_band_gap_eV": 1.95, "interface_energy_J_per_m2": -2.07, "interface_energy_with_no_reservoir_J_per_m2": -1.62, "values_are": "means over the cells", "cells_without_a_result": 0, "barrier_standard_error_eV": 0.14, "barrier_standard_error_is": "from the 0.14 eV by which such a contact's cells usually scatter", "chemical_potentials_against_the_elements_eV": {"B": -0.48, "P": -0.48, "Gd": 0.0}, "cells": [{"contact_face": "(10-10)", "contact_strains_percent": [7.0, -2.2], "area_angstrom2": 43.6, "formula": "B38Gd17P43", "electron_barrier_eV": 1.46, "hole_barrier_eV": 0.49, "interface_energy_J_per_m2": -2.07, "rough_electron_barriers_at_the_semiconductors_upper_and_lower_faces_from_the_field_in_its_middle_eV": [1.53, 1.39], "k_mesh": [6, 4, 1], "largest_force_eV_per_angstrom": 0.09, "relaxation_settled": true, "thickest_mixed_layer_angstrom": 4.6, "contact_atoms": 17, "contact_atoms_over_3.6_angstrom_from_the_semiconductors": 1, "structure_from_the_learned_potential": {"lattice_angstrom": [[3.205, 4.532, 0.0], [-6.409, 4.532, 0.0], [0.001, -1.227, 34.319]], "species": ["P", "P", "Gd", "Gd", "B", "Gd", "P", "Gd", "P", "Gd", "Gd", "B", "B", "P", "P", "B", "P", "P", "P", "P", "B", "B", "B", "B", "P", "B", "P", "B", "P", "B", "P", "B", "P", "B", "P", "B", "P", "B", "P", "B", "P", "B", "P", "B", "P", "B", "P", "B", "P", "B", "P", "B", "P", "B", "P", "B", "P", "B", "P", "B", "P", "B", "P", "B", "P", "B", "P", "B", "P", "B", "P", "B", "B", "B", "P", "P", "P", "P", "B", "P", "B", "P", "B", "Gd", "P", "Gd", "Gd", "B", "P", "P", "Gd", "Gd", "Gd", "Gd", "Gd", "Gd", "Gd", "Gd"], "cartesian_positions_angstrom": [[1.919, 5.039, -14.991], [-4.247, 3.821, -14.124], [-0.565, 5.375, -13.957], [-3.595, 7.212, -13.818], [-2.518, 3.463, -13.286], [-0.277, 1.997, -12.989], [-2.697, 2.14, -11.818], [-4.896, 3.527, -11.132], [-4.413, 6.29, -10.984], [-1.814, 4.666, -10.764], [1.626, 4.62, -10.497], [-4.761, 6.851, -8.928], [-1.601, 6.736, -8.847], [-0.069, 3.361, -8.818], [-3.224, 3.327, -8.78], [-1.62, 2.251, -8.75], [-3.123, 7.925, -8.734], [-4.795, 5.68, -7.293], [-1.603, 5.65, -7.253], [1.606, 5.65, -7.221], [-3.213, 4.531, -7.216], [-0.003, 4.522, -7.198], [0.026, 0.024, -7.18], [-1.601, 6.793, -5.619], [-3.211, 3.406, -5.611], [1.612, 2.277, -5.64], [-3.192, 7.941, -5.6], [-1.606, 2.272, -5.6], [0.001, 3.397, -5.606], [-3.205, 4.532, -4.006], [-1.602, 5.665, -4.006], [0.0, 0.0, -4.006], [-4.807, 5.665, -4.006], [0.0, 4.532, -4.006], [-1.602, 1.133, -4.006], [-1.602, 6.798, -2.403], [-3.205, 3.399, -2.403], [1.602, 2.266, -2.403], [-3.205, 7.931, -2.403], [-1.602, 2.266, -2.403], [0.0, 3.399, -2.403], [-3.205, 4.532, -0.801], [-1.602, 5.665, -0.801], [0.0, 0.0, -0.801], [-4.807, 5.665, -0.801], [0.0, 4.532, -0.801], [-1.602, 1.133, -0.801], [-1.602, 6.798, 0.801], [-3.205, 3.399, 0.801], [1.602, 2.266, 0.801], [-3.205, 7.931, 0.801], [-1.602, 2.266, 0.801], [0.0, 3.399, 0.801], [-3.205, 4.532, 2.403], [-1.602, 5.665, 2.403], [0.0, 0.0, 2.403], [-4.807, 5.665, 2.403], [0.0, 4.532, 2.403], [-1.602, 1.133, 2.403], [-1.602, 6.798, 4.006], [-3.205, 3.399, 4.006], [1.602, 2.266, 4.006], [-3.205, 7.931, 4.006], [-1.602, 2.266, 4.006], [0.0, 3.399, 4.006], [-3.202, 4.538, 5.612], [-1.6, 5.673, 5.61], [-0.01, -0.004, 5.609], [-4.814, 5.654, 5.598], [-0.002, 4.531, 5.629], [-1.608, 1.138, 5.614], [1.574, 2.246, 7.19], [-1.584, 6.807, 7.212], [-1.606, 2.276, 7.209], [-3.23, 7.9, 7.227], [-0.004, 3.38, 7.248], [-3.188, 3.428, 7.255], [-4.884, 5.549, 8.749], [3.141, 4.506, 8.781], [-1.61, 1.147, 8.816], [-3.197, 4.572, 8.813], [-1.541, 5.657, 8.827], [0.036, 4.518, 8.863], [-3.328, 6.944, 10.339], [-0.064, 3.812, 10.788], [-3.007, 2.85, 10.853], [-0.122, 1.018, 11.217], [1.299, 3.08, 11.932], [-5.053, 3.754, 12.724], [-1.957, 1.823, 13.169], [-3.826, 6.279, 13.621], [-0.366, 4.062, 13.558], [-0.362, 0.422, 14.835], [-3.655, 2.882, 14.97], [-2.124, 5.235, 16.999], [1.049, 2.874, 16.962], [-5.287, 4.02, 18.023], [-2.142, 1.8, 18.268]]}, "structure_relaxed_in_r2scan": {"lattice_angstrom": [[3.205, 4.532, 0.0], [-6.409, 4.532, 0.0], [0.101, -1.017, 34.463]], "species": ["P", "P", "Gd", "Gd", "B", "Gd", "P", "Gd", "P", "Gd", "Gd", "B", "B", "P", "P", "B", "P", "P", "P", "P", "B", "B", "B", "B", "P", "B", "P", "B", "P", "B", "P", "B", "P", "B", "P", "B", "P", "B", "P", "B", "P", "B", "P", "B", "P", "B", "P", "B", "P", "B", "P", "B", "P", "B", "P", "B", "P", "B", "P", "B", "P", "B", "P", "B", "P", "B", "P", "B", "P", "B", "P", "B", "B", "B", "P", "P", "P", "P", "B", "P", "B", "P", "B", "Gd", "P", "Gd", "Gd", "B", "P", "P", "Gd", "Gd", "Gd", "Gd", "Gd", "Gd", "Gd", "Gd"], "cartesian_positions_angstrom": [[1.811, 4.915, -15.066], [-4.273, 3.874, -14.082], [-0.714, 5.335, -14.051], [-3.674, 7.188, -13.772], [-2.554, 3.397, -13.278], [-0.343, 1.889, -13.105], [-2.761, 2.066, -11.872], [-4.911, 3.513, -11.161], [-4.474, 6.313, -10.974], [-1.812, 4.607, -10.734], [1.684, 4.693, -10.417], [-4.768, 6.868, -8.94], [-1.603, 6.711, -8.838], [-0.048, 3.384, -8.781], [-3.247, 3.329, -8.763], [-1.62, 2.306, -8.743], [-3.112, 7.904, -8.706], [-4.796, 5.685, -7.278], [-1.605, 5.636, -7.232], [1.608, 5.664, -7.209], [-3.22, 4.532, -7.207], [0.008, 4.533, -7.178], [0.02, 0.028, -7.176], [-1.603, 6.787, -5.617], [-3.215, 3.402, -5.607], [1.61, 2.28, -5.637], [-3.19, 7.942, -5.597], [-1.605, 2.277, -5.601], [0.006, 3.399, -5.598], [-3.205, 4.532, -4.006], [-1.602, 5.665, -4.006], [0.0, 0.0, -4.006], [-4.807, 5.665, -4.006], [0.0, 4.532, -4.006], [-1.602, 1.133, -4.006], [-1.602, 6.798, -2.403], [-3.205, 3.399, -2.403], [1.602, 2.266, -2.403], [-3.205, 7.931, -2.403], [-1.602, 2.266, -2.403], [0.0, 3.399, -2.403], [-3.205, 4.532, -0.801], [-1.602, 5.665, -0.801], [0.0, 0.0, -0.801], [-4.807, 5.665, -0.801], [0.0, 4.532, -0.801], [-1.602, 1.133, -0.801], [-1.602, 6.798, 0.801], [-3.205, 3.399, 0.801], [1.602, 2.266, 0.801], [-3.205, 7.931, 0.801], [-1.602, 2.266, 0.801], [0.0, 3.399, 0.801], [-3.205, 4.532, 2.403], [-1.602, 5.665, 2.403], [0.0, 0.0, 2.403], [-4.807, 5.665, 2.403], [0.0, 4.532, 2.403], [-1.602, 1.133, 2.403], [-1.602, 6.798, 4.006], [-3.205, 3.399, 4.006], [1.602, 2.266, 4.006], [-3.205, 7.931, 4.006], [-1.602, 2.266, 4.006], [0.0, 3.399, 4.006], [-3.203, 4.54, 5.612], [-1.596, 5.672, 5.607], [-0.008, -0.008, 5.605], [-4.813, 5.654, 5.594], [-0.001, 4.53, 5.625], [-1.605, 1.136, 5.607], [1.582, 2.24, 7.183], [-1.578, 6.81, 7.199], [-1.609, 2.279, 7.194], [-3.225, 7.901, 7.209], [0.003, 3.373, 7.234], [-3.192, 3.425, 7.238], [-4.884, 5.545, 8.726], [3.143, 4.503, 8.774], [-1.604, 1.144, 8.783], [-3.198, 4.567, 8.835], [-1.533, 5.643, 8.792], [0.041, 4.505, 8.852], [-3.323, 6.958, 10.287], [-0.021, 3.881, 10.786], [-3.058, 2.722, 10.808], [-0.111, 1.044, 11.194], [1.315, 3.08, 11.962], [-5.007, 3.779, 12.745], [-1.929, 1.881, 13.207], [-3.8, 6.322, 13.683], [-0.392, 4.151, 13.522], [-0.372, 0.468, 14.892], [-3.633, 2.92, 15.009], [-2.177, 5.286, 16.933], [1.0, 2.907, 17.058], [-5.262, 4.03, 18.088], [-2.188, 1.883, 18.343]]}}], "notes_on_the_results": {"notes": ["in cell 1 the two interfaces together are rich in the semiconductor's anions, as the search could choose among a face's endings and add atoms; a real contact with fewer to draw on could have another barrier", "in its cell the two crystals have mixed, so the interface isn't abrupt: the barrier there is that of the mixed layer found, and not of the contact's own crystal and face, and the interface energy includes the heat of that reaction, as far as this thin cell and short search let it go", "the search could add or remove atoms at the chemical potentials given, as if from a reservoir, and the interface energy includes what that gained; had the two crystals been their only source, with pure elements left over, the same cells would give −1.62 J/m², or less if those elements reacted in turn"]}, "run_times": ["structure search with the learned potential PET-MAD, 2 runs (98 to 133 atoms): 443 to 618 s each on 16 vCPUs (Intel Xeon).", "r²SCAN relaxation in our DFT code (98 atoms): 258 s on 16 vCPUs (Intel Xeon).", "r²SCAN single point in our DFT code (98 atoms): 187 s on 16 vCPUs (AMD EPYC)."]}